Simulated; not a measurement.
{"title": "HF breaking the Si–O back bond of (*O)₃Si(CH₃), on amorphous SiO₂ with 4.1 Si–CH₃ per nm², at site 3", "sort": "cleavage of a back bond", "process": "chemical etching, by neutral molecules or atoms in a vacuum, with no ions, light or solvent", "equation": "(*O)₃Si(CH₃) + HF(g) → (*O)₂SiF(CH₃) + *OH", "notation": "A star marks an atom that is bound to the rest of the solid, a dot a dangling bond, and (g) one molecule or atom in the gas.", "surface": "amorphous SiO₂ with 4.1 Si–CH₃ per nm². The values are those of this slab's site 3 alone, and a glass's other sites can differ widely, even with the same formula.", "molecules": ["HF, hydrogen fluoride"], "series": [{"series": "A molecule breaks one of a surface atom's bonds (the proton's relay: none; the surface: amorphous SiO₂ with 4.1 Si–CH₃ per nm²; the site: 3; the bond: to *O (a back bond); the atom's end groups: (CH₃); the atom's bonds to the solid: 3)", "what_changes": "the etchant", "here": "HF"}, {"series": "A molecule breaks one of a surface atom's bonds (the etchant: HF; the surface: amorphous SiO₂ with 4.1 Si–CH₃ per nm²; the site: 3; the bond: to *O (a back bond); the atom's end groups: (CH₃); the atom's bonds to the solid: 3)", "what_changes": "the proton's relay", "here": "none"}, {"series": "A molecule breaks one of a surface atom's bonds (the etchant: HF; the proton's relay: none; the atom's end groups: (CH₃); the atom's bonds to the solid: 3; the kind of bond: one to the solid)", "what_changes": "the surface and its site", "here": "amorphous SiO₂ with 4.1 Si–CH₃ per nm²; site 3; (*O)₃Si(CH₃); bond to *O (a back bond)"}], "method": {"slab": "The slab was cut from a glass that the learned potential PET-MAD-S 1.6 quenched from the melt, and that r²SCAN+rVV10 relaxed to zero stress. Its lower part is held, and the cut bonds there are capped with H or OH. That potential chose which silanols to condense, and annealed the top, and r²SCAN+rVV10 then chose among several forms. CH₃ took the place of every silanol's OH, and one Si bears two. For this record DFT relaxed all but the 34 held atoms of the slab's 113 (Si₂₉C₆H₂₄O₅₄), in a periodic cell of 12.05 by 12.04 Å at 91° (1.45 nm²) that is 25 Å high. The cell's sides and the held atoms' places were set beforehand, with our DFT code, another plane-wave PAW code.", "dft": "Plane-wave PAW DFT in VASP 6.6.1, with a cutoff of 500 eV, the Γ point alone, Gaussian smearing of 0.01 eV and a dipole correction. Each gas is one molecule in a box, at the same cutoff. The PAW datasets are VASP's C_GW_new, F_GW_new, H_GW, O_GW_new and Si, whose projectors are applied in real space on slabs. Structures were converged on r²SCAN+rVV10's own forces, to 0.03 eV/Å unless a doubt says otherwise, by our optimiser, in which a learned potential only chooses the next point. Each energy is then a single point from a fresh start, with its total moment held at a whole number. Where a closed shell on a slab had orbitals that polarise easily, or a narrow gap, a start with opposed moments was tried too, and a triplet if that won, if the gap was narrow or, in r²SCAN+rVV10, if one atom had filled and empty levels close together. A molecule with a small gap was tried at other total moments. Other methods began from r²SCAN+rVV10's moments, and on a slab kept an open shell's total. The lowest state is given, and that search can miss a lower one. The values in HSE06-D3(BJ), rev-vdW-DF2 and RPBE are such single points on r²SCAN+rVV10's structures, and not those methods' own minima or saddles. RPBE has no dispersion term, so can put a state that dispersion binds, as it does a large adsorbed molecule, far too high. Short launches in RPBE start each run, seed its spins, and print the charges of r²SCAN+rVV10's orbitals, which they then hold still. Their energies and forces, of which VASP can warn, aren't used. HSE06's exact exchange is on VASP's coarser grid (PRECFOCK = Fast), which by an estimate puts about 1% of such cases off by 0.02 to 0.05 eV, or over 10% of a small value.", "search": "Paths were searched with the potential PET-MAD (PET-MAD-S 1.6, learned from r²SCAN without spin), with D3(BJ) added. From 3 choices of reacting atoms it relaxed 112 poses with the bonds half made, tried to climb from 16 of them to saddles, and drove the bonds from 10 other starts, and found 23 paths, repeats included. 4 of the lowest paths were then tried in DFT. The record gives one that runs downhill from the gas if there is one, and otherwise the lowest, preferring those without side reactions. Each saddle has a negative curvature in DFT, and was followed down on both sides. A lower path, or another reaction altogether, may exist. Any barrier between the gas and the path's start wasn't searched for in DFT. Beside those counts, a second search from 36 new starts, with another learned potential, offered DFT two further paths. The lowest product was also sought by a second search, from new starts.", "clusters": "A value “on a cluster” is the slab's in HSE06-D3(BJ), plus the named method's less HSE06-D3(BJ)'s on CH9FO3Si2, which is cut from each structure around the reacting atoms, with H on its 5 cut bonds. A gas is its own cluster. Those runs are PySCF's, all-electron and scalar-relativistic (X2C), with density fitting and no counterpoise correction. The functionals are in x2c-TZVPPall with added diffuse functions, and the VV10 and rVV10 terms are evaluated on densities that were converged without them. CCSD(T) is on restricted Hartree–Fock orbitals in x2c-TZVPPall, with a frozen core, and without the empty natural orbitals that MP2 and HSE06 hardly fill. MP2 adds those orbitals and the step to x2c-QZVPPall with diffuse functions, without extrapolating. Whatever the cluster leaves out, such as most of a molecule's binding by dispersion, stays the hybrid's. As a test of the cut, the change from r²SCAN+rVV10 to HSE06-D3(BJ) in the barrier differs by 0.00 eV between cluster and slab, or 0% of that value. In six steps of deposition, ωB97M-V's values on a cluster lay a mean 0.07 eV (6%) from its values on the whole slab in our DFT code, mostly binding more, and 0.19 eV (25%) for one adsorption.", "zero_point_terms": "They are harmonic, from the vibrations of 11 atoms at and around the reacting bonds, with all the others held. DFT's are from central differences of 0.03 Å, which soften the turning of an X–H, so that a free H₂'s or HF's reads up to about 200i cm⁻¹. "}, "known_errors": ["Where 17 saddles from the same search were set against experiments, mostly for small molecules on silicon and metals, r²SCAN+rVV10's energy from the gas was off by 0.38 eV on average (70% of their mean size), and too low in 16. Against seven measured activation energies of eliminations from silanes, halodisilanes and germanes in the gas, r²SCAN+rVV10 with zero-point terms was off by 0.18 eV on average (8%), and missed our mark on the changes between like reactions (0.28 eV off, or about 100% of their mean size). On those molecules ωB97M-V (7%) and CCSD(T) (5%) met our marks. The highest step of one atom's removal didn't predict the measured activation energies of eight whole etches of Si and SiO₂, and missed our mark. Three of those, all by halogens or their atoms, had a stage for which no path to a stable product was found, and the other five were off by 0.8 eV on average (about 80%). These checks, and any counts of repeated searches, are from calculations in our DFT code, another code. The quickest 26 of 28 steps that were searched afresh in both codes had the same sort of outcome, though in one a search found only a part of the path. Their r²SCAN+rVV10 barriers and other energies differed by a mean 0.018 eV (under 2%), and by at most 0.05 eV but for two reaction energies (0.13 and 0.28 eV), whose searches probably found different products. The other 2 weren't compared.", "In a random 44 steps with a whole barrier, a harder search from another seed moved that by a mean 0.04 eV (3%), and lowered no highest saddle by over 0.05 eV, but in two it found only a barrier 0.3 or 0.5 eV (5 or 48%) higher. Of eight with a partial or stray path, it lowered one by 1.05 eV (75% of those barriers' mean). Of 11 with no barrier, it gave a saddle in one. ", "Energies are electronic ones, extrapolated to no smearing, with no zero-point, thermal or entropy terms and no spin–orbit coupling. They hold for this slab and coverage, and the slab's size wasn't varied for this case."], "doubts": ["This is one patch of 1.5 nm² of one glass, whose sites differ from each other and from other patches'. It has strained small rings, and hollows about 5 Å deep. Its CH₃ are crowded, so taking one off can also release strain."], "reacting_bonds": {"mechanism_searched": "The reacting Si atom gains F, and the O atom from which it parts gains H.", "site_and_mechanism": "directly", "bonds_to_form": ["Si74–F114", "O63–H115"], "bonds_to_break": ["F114–H115", "Si74–O63"]}, "outcome": "One saddle was found on the path.", "values": [{"quantity": "barrier", "definition": "The energy of the saddle less that of the adsorbed complex. The path itself starts 0.06 eV above the latter, and no barrier between those two was calculated.", "eV": {"r²SCAN+rVV10": 1.21, "CCSD(T) on a cluster": 1.41, "HSE06-D3(BJ)": 1.31, "rev-vdW-DF2": 1.16, "RPBE": 1.36, "ωB97M-V on a cluster": 1.29}, "agreement": "The slab's 3 methods with dispersion span 0.15 eV, or 12% of r²SCAN+rVV10's value.", "zero_point_term_to_add_eV": {"r²SCAN+rVV10": -0.06}}, {"quantity": "saddle's energy from the gas", "definition": "The energy of the saddle less that of the reactants apart. It's negative where the saddle lies below the gas's level.", "eV": {"r²SCAN+rVV10": 0.77, "CCSD(T) on a cluster": 1.04, "HSE06-D3(BJ)": 0.91, "rev-vdW-DF2": 0.75, "RPBE": 1.14, "ωB97M-V on a cluster": 0.91}, "agreement": "The slab's 3 methods with dispersion agree on the sign, and span 0.16 eV, or 21% of r²SCAN+rVV10's value. RPBE, without dispersion, has the same sign as r²SCAN+rVV10.", "zero_point_term_to_add_eV": {"r²SCAN+rVV10": 0.01}}, {"quantity": "reverse barrier", "definition": "The energy of the saddle less that of the path's end.", "eV": {"r²SCAN+rVV10": 2.45, "CCSD(T) on a cluster": 2.6, "HSE06-D3(BJ)": 2.49, "rev-vdW-DF2": 2.36, "RPBE": 2.84, "ωB97M-V on a cluster": 2.48}, "agreement": "The slab's 3 methods with dispersion span 0.13 eV, or 5% of r²SCAN+rVV10's value.", "zero_point_term_to_add_eV": {"r²SCAN+rVV10": -0.07}}, {"quantity": "adsorption energy", "definition": "The energy of the adsorbed complex less that of the reactants apart. It's negative where the gas binds, before it reacts. Only places near the reacting sites were searched.", "eV": {"r²SCAN+rVV10": -0.44, "CCSD(T) on a cluster": -0.37, "HSE06-D3(BJ)": -0.4, "rev-vdW-DF2": -0.41, "RPBE": -0.22, "ωB97M-V on a cluster": -0.39}, "agreement": "The slab's 3 methods with dispersion agree on the sign, and span 0.04 eV, or 9% of r²SCAN+rVV10's value. RPBE, without dispersion, has the same sign as r²SCAN+rVV10.", "zero_point_term_to_add_eV": {"r²SCAN+rVV10": 0.07}}, {"quantity": "reaction energy", "definition": "The energy of the path's end less that of the reactants apart. It's negative where the step releases energy. The product is the minimum in which this path ends, and may not be the lowest.", "eV": {"r²SCAN+rVV10": -1.68, "CCSD(T) on a cluster": -1.56, "HSE06-D3(BJ)": -1.58, "rev-vdW-DF2": -1.62, "RPBE": -1.7, "ωB97M-V on a cluster": -1.58}, "agreement": "The slab's 3 methods with dispersion agree on the sign, and span 0.10 eV, or 6% of r²SCAN+rVV10's value. RPBE, without dispersion, has the same sign as r²SCAN+rVV10.", "zero_point_term_to_add_eV": {"r²SCAN+rVV10": 0.08}}, {"quantity": "reaction energy to the lowest product found", "definition": "The same equation's energy, to the lowest product of a separate search over sites and conformers, which a learned potential proposed and DFT relaxed. No path to that product was calculated. This case's series take this value. Its route or site: directly. In it Si74 is bonded to F114, O63, O77 and C94; O78 is bonded to H115 and Si71; F114 is bonded to Si74; H115 is bonded to O78.", "eV": {"r²SCAN+rVV10": -1.86, "HSE06-D3(BJ)": -1.81, "rev-vdW-DF2": -1.82, "RPBE": -1.69}, "agreement": "The slab's 3 methods with dispersion agree on the sign, and span 0.05 eV, or 3% of r²SCAN+rVV10's value. RPBE, without dispersion, has the same sign as r²SCAN+rVV10."}], "rate_constants": {"about": "log₁₀ of rates in s⁻¹ over one saddle at one site, by harmonic transition-state theory. Each takes its method's energies, and r²SCAN+rVV10's quantum vibrations of the atoms that the zero-point terms cover, with those under 50 cm⁻¹ raised to that. The spread is that of the methods with dispersion. It isn't the whole error, since tunnelling, other paths, anharmonic motion and the other atoms' entropy are left out. None is given where a barrier is too low for the theory, or from a molecule that the method binds by under 3kT. They haven't been checked against measurements, and aren't rates of growth or etching.", "tables": [{"of": "From the gas over the saddle. It's for a free site and an ideal gas at 1 Torr, and holds while adsorbed molecules mostly desorb again. None is given where they would mostly fill the site.", "rates": [{"celsius": 25, "log10_per_second": {"r²SCAN+rVV10": -10.2, "CCSD(T) on a cluster": -14.8, "HSE06-D3(BJ)": -12.6, "rev-vdW-DF2": -9.8, "RPBE": -16.5, "ωB97M-V on a cluster": -12.5}, "spread_in_decades": 5.0}, {"celsius": 250, "log10_per_second": {"r²SCAN+rVV10": -4.7, "CCSD(T) on a cluster": -7.3, "HSE06-D3(BJ)": -6.1, "rev-vdW-DF2": -4.5, "RPBE": -8.3, "ωB97M-V on a cluster": -6.0}, "spread_in_decades": 2.8}, {"celsius": 600, "log10_per_second": {"r²SCAN+rVV10": -1.7, "CCSD(T) on a cluster": -3.3, "HSE06-D3(BJ)": -2.5, "rev-vdW-DF2": -1.6, "RPBE": -3.9, "ωB97M-V on a cluster": -2.5}, "spread_in_decades": 1.7}]}, {"of": "From the adsorbed complex over the saddle. The molecule can desorb instead, so this doesn't rank gases by how readily they react.", "rates": [{"celsius": 25, "log10_per_second": {"r²SCAN+rVV10": -7.5, "CCSD(T) on a cluster": -10.8, "HSE06-D3(BJ)": -9.2, "rev-vdW-DF2": -6.6, "RPBE": -10.0, "ωB97M-V on a cluster": -8.9}, "spread_in_decades": 4.2}, {"celsius": 250, "log10_per_second": {"r²SCAN+rVV10": 0.8, "CCSD(T) on a cluster": -1.1, "HSE06-D3(BJ)": -0.2, "rev-vdW-DF2": 1.3, "RPBE": -0.6, "ωB97M-V on a cluster": 0.0}, "spread_in_decades": 2.4}, {"celsius": 600, "log10_per_second": {"r²SCAN+rVV10": 5.2, "CCSD(T) on a cluster": 4.1, "HSE06-D3(BJ)": 4.6, "rev-vdW-DF2": 5.5, "RPBE": null, "ωB97M-V on a cluster": 4.7}, "spread_in_decades": 1.4}]}, {"of": "Backwards from the path's end over the saddle.", "rates": [{"celsius": 25, "log10_per_second": {"r²SCAN+rVV10": -28.3, "CCSD(T) on a cluster": -30.8, "HSE06-D3(BJ)": -29.0, "rev-vdW-DF2": -26.8, "RPBE": -34.8, "ωB97M-V on a cluster": -28.8}, "spread_in_decades": 4.0}, {"celsius": 250, "log10_per_second": {"r²SCAN+rVV10": -11.0, "CCSD(T) on a cluster": -12.5, "HSE06-D3(BJ)": -11.5, "rev-vdW-DF2": -10.2, "RPBE": -14.8, "ωB97M-V on a cluster": -11.3}, "spread_in_decades": 2.3}, {"celsius": 600, "log10_per_second": {"r²SCAN+rVV10": -1.9, "CCSD(T) on a cluster": -2.8, "HSE06-D3(BJ)": -2.2, "rev-vdW-DF2": -1.4, "RPBE": -4.1, "ωB97M-V on a cluster": -2.1}, "spread_in_decades": 1.4}]}]}, "states": {"about": "All of these are r²SCAN+rVV10's, unless a key names another method. An atom's number is its place in the cell, and a bonded neighbour is any atom within about 1.3 times the sum of the covalent radii, which at a saddle can be a mere contact. Energies count from the surface before the step, with any arriving gas far away. An imaginary wavenumber is from DFT's curvature along a direction that the optimiser's model gave, so its size is roughly a lower limit. Stiff vibrations are the harmonic ones above 1300 cm⁻¹, of the atoms around the reacting bonds alone. A slab's gap and edges are those of the whole thin slab at its k-points, surface states and underside included, so they aren't the material's own. Where a molecule has no bound empty level, its LUMO is a state of its box. The dipole is the whole cell's, and is positive where its positive end is on top. Bader's charges are from VASP's smooth valence density, in basins that critic2 found, and in tests lay up to 0.23 e from those of our DFT code (about 6% of Si's, and 10% of H's). ", "in_order": [{"state": "the surface before the step", "is": "a minimum", "lengths_Å": {"Si74–O63": 1.66}, "stiff_vibrations_per_cm": [1444, 1447, 3038, 3106, 3180], "bonded_neighbours_Å": {"O63": "Si48 1.63, Si74 1.66", "Si74": "O77 1.61, O78 1.64, O63 1.66, C94 1.84"}, "bader_charges_e": {"O63": -1.62, "Si74": 3.13}, "gap_eV": {"r²SCAN+rVV10": 6.14, "HSE06-D3(BJ)": 6.96}, "band_edges_from_the_vacuum_eV": {"r²SCAN+rVV10": {"highest_filled": -7.25, "lowest_empty": -1.11}, "HSE06-D3(BJ)": {"highest_filled": -7.94, "lowest_empty": -0.98}}, "dipole_e_Å": 0.11, "angles_deg": {"Si74–O63–Si48": 126}}, {"state": "the arriving gas", "is": "a molecule of HF", "lengths_Å": {"F114–H115": 0.92}, "stiff_vibrations_per_cm": [4055], "bonded_neighbours_Å": {"F114": "H115 0.92", "H115": "F114 0.92"}, "bader_charges_e": {"F114": -0.77, "H115": 0.77}, "homo_lumo_gap_eV": {"r²SCAN+rVV10": 9.72, "HSE06-D3(BJ)": 10.73}}, {"state": "the adsorbed complex", "is": "a minimum off the path, the lowest that was found with the gas whole, which may lie at another site", "energy_eV": -0.44, "lengths_Å": {"F114–H115": 0.94, "H115–O77": 1.73, "H115–Si69": 2.82}, "stiff_vibrations_per_cm": [1445, 1446, 3034, 3102, 3182, 3605], "bonded_neighbours_Å": {"Si69": "O76 1.62, O77 1.63, O58 1.66, C102 1.83", "O77": "Si69 1.63, Si74 1.63", "F114": "H115 0.94", "H115": "F114 0.94"}, "bader_charges_e": {"Si69": 3.11, "O77": -1.62, "F114": -0.79, "H115": 0.75, "sum over the atoms from the gas": -0.04}, "gap_eV": {"r²SCAN+rVV10": 6.16, "HSE06-D3(BJ)": 7.01}, "dipole_e_Å": -0.02}, {"state": "the path's start", "is": "a minimum", "energy_eV": -0.38, "lengths_Å": {"Si74–F114": 3.71, "O63–H115": 1.7, "F114–H115": 0.94, "Si74–O63": 1.69}}, {"state": "the saddle", "is": "a saddle", "energy_eV": 0.77, "lengths_Å": {"Si74–F114": 1.94, "O63–H115": 1.09, "F114–H115": 1.28, "Si74–O63": 1.87}, "angles_deg": {"H115–F114–Si74": 77, "O63–Si74–F114": 69, "F114–H115–O63": 130, "Si74–O63–H115": 84}, "imaginary_wavenumber_per_cm": 491, "stiff_vibrations_per_cm": [1446, 1453, 2181, 3033, 3116, 3157], "bonded_neighbours_Å": {"O63": "H115 1.09, Si48 1.66, Si74 1.87", "Si74": "O77 1.61, O78 1.69, O63 1.87, C94 1.86, F114 1.94", "F114": "Si74 1.94", "H115": "O63 1.09"}, "bader_charges_e": {"O63": -1.57, "Si74": 3.11, "F114": -0.81, "H115": 0.7, "sum over the atoms from the gas": -0.11}, "gap_eV": {"r²SCAN+rVV10": 6.04, "HSE06-D3(BJ)": 6.91}, "dipole_e_Å": -0.11}, {"state": "the path's end", "is": "a minimum", "energy_eV": -1.68, "lengths_Å": {"Si74–F114": 1.59, "O63–H115": 0.97, "F114–H115": 4.23, "Si74–O63": 4.38}, "stiff_vibrations_per_cm": [1444, 1449, 3036, 3113, 3132, 3730], "bonded_neighbours_Å": {"O63": "H115 0.97, Si48 1.61", "Si74": "F114 1.59, O78 1.61, O77 1.62, C94 1.84", "F114": "Si74 1.59", "H115": "O63 0.97"}, "bader_charges_e": {"O63": -1.49, "Si74": 3.15, "F114": -0.85, "H115": 0.69, "sum over the atoms from the gas": -0.17}, "gap_eV": {"r²SCAN+rVV10": 6.09, "HSE06-D3(BJ)": 6.91}, "dipole_e_Å": 0.07}]}, "structures": {"about": "Positions in Å of the reacting groups and the atoms that hold them, with the vacuum along +z. The minima and saddles are r²SCAN+rVV10's. The slab is periodic in its plane, so two bonded atoms may be printed a cell apart.", "the path's start": "Si48 7.58 2.39 12.00; O63 7.01 2.72 13.51; Si74 7.35 1.80 14.90; O77 6.21 0.67 14.93; O78 8.76 0.99 14.82; C94 7.14 2.79 16.43; F114 5.07 4.49 13.74; H115 5.76 3.86 13.63", "the saddle": "Si48 7.62 2.39 11.94; O63 7.05 2.68 13.47; Si74 7.28 1.85 15.12; O77 6.19 0.66 15.09; O78 8.65 0.97 14.68; C94 7.72 2.48 16.81; F114 5.83 3.14 15.19; H115 6.21 3.19 13.96", "the path's end": "Si48 7.50 2.58 11.94; O63 6.69 3.34 13.11; Si74 8.06 0.60 16.24; O77 6.96 0.33 15.08; O78 9.54 0.27 15.67; C94 7.76 -0.30 17.81; F114 7.96 2.15 16.57; H115 6.79 4.30 13.11"}, "run_times": ["search for the lowest product with the learned potential PET-MAD and D3(BJ) (115 atoms): 479 s on 16 vCPUs (Intel Xeon).", "search for the step's paths with the learned potential PET-MAD and D3(BJ) (115 atoms): 1,768 s on 16 vCPUs (AMD EPYC).", "starts for a second search with the learned potential PET-MAD and D3(BJ) (115 atoms): 614 s on 8 vCPUs (AMD EPYC).", "searches for saddles and their ends with a learned potential, and not DFT (115 atoms): 37 s on one shared H100.", "single points on a second search's paths with the learned potential PET-MAD and D3(BJ) (115 atoms): 124 s on 4 vCPUs (AMD EPYC).", "first guesses at the step's saddles with the learned potential PET-MAD and D3(BJ) (115 atoms): 577 s on 16 vCPUs (AMD EPYC).", "relaxations with a learned potential, and not DFT (115 atoms): 58 s on one shared H100.", "checks of the proposed structures with the learned potential PET-MAD and D3(BJ) (115 atoms): 40 s on 8 vCPUs (AMD EPYC).", "single points of a molecule or a capped cluster in HSE06-D3(BJ), ωB97M-V, r²SCAN+rVV10, in a triple-zeta basis, in PySCF, 5 runs (2 to 16 atoms): 10 to 91 s each on 8 vCPUs (AMD EPYC, Intel Xeon).", "CCSD(T) of a molecule or a capped cluster in a triple-zeta basis, with MP2 in a quadruple-zeta one, in PySCF, 2 runs (2 to 14 atoms): 10 to 130 s each on 8 vCPUs (AMD EPYC).", "CCSD(T) of a molecule or a capped cluster in a triple-zeta basis, with MP2 in a quadruple-zeta one, in PySCF, 3 runs (16 atoms): 249 to 259 s each on 16 vCPUs (AMD EPYC)."]}